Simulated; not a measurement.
{"formula": "Mg2CrIr5B2", "space_group": "P4/mbm", "property": "surface energy and work function", "of": {"face": "(1 0 0)", "terminations": ["B, with Ir at 0.50 Å beneath it as cut", "Mg, with Ir at 0.36 Å beneath it as cut"]}, "method": {"name": "r²SCAN on a slab", "program": "dft", "known_error": "In our r²SCAN tests on four faces of Fe and Ni, work functions were 0.25 to 1.0 eV too low, and Fe's mean surface energy matched measurement; other magnets' are untested."}, "notes": ["The slab was started in the crystal's magnetic order, and no other was tried at the face.", "The surface stress is rough: in our test on one face of a metal, it went from 0.8 to 1.9 N/m with the mesh and the thickness.", "The moments are sizes, for each element's outermost atoms, however deep those lie. Each is within a sphere whose radius is about 0.4 of its atom's shortest bond, so a change in that bond at the face changes the value by that alone.", "The cut breaks 21.9 Mg–Ir (2.77 to 2.94 Å), 14.6 Ir–Ir (2.77 to 3.03 Å), 10.9 Mg–B (2.65 to 2.89 Å), 7.3 Cr–Ir (2.59 Å) and 7.3 Ir–B (2.16 Å) bonds per nm², for the two new faces together.", "The slab's two sides differ, so its energy and stress are their means, and any pair of numbers is in the order of the terminations.", "The slab is bare and stoichiometric. A learned potential (PET-OMat) chose its cut and starting positions, from which r²SCAN relaxed it, with its middle held. A reconstruction may have been missed, and no other thickness was tried.", "The values leave out spin–orbit coupling.", "The remaining notes are on the crystal's structure and ground state.", "r²SCAN can give a metal moments that are too large, or that the real one lacks, and can choose the wrong order."], "caution": "Some of these results are doubtful; see the notes after them.", "structure": {"cell": {"a": 9.431, "c": 2.91}, "sites": [["Mg", "4g", 0.1771, 0.6771, 0], ["Cr", "2a", 0, 0, 0], ["Ir", "2c", 0, 0.5, 0.5], ["Ir", "8j", 0.0711, 0.2155, 0.5], ["B", "4g", 0.3755, 0.8755, 0]], "relaxed_in": "r²SCAN", "starting_structure": "a calculated one from the Materials Project", "slab": {"atoms": 80, "thickness_A": 18.9, "surface_cell": {"a": 5.82, "b": 9.43, "gamma": 90.0}}}, "values": {"mean_surface_energy_J_per_m2": 2.36, "work_function_eV": [5.04, 4.55], "mean_tensile_surface_stress_averaged_over_directions_N_per_m": 0.8, "outer_atoms_move_out_from_slab_middle_A": [{"B": -0.47}, {"Mg": -0.18}], "moment_within_spheres_of_topmost_atoms_μB": [{"Cr": 3.08}, {"Cr": 2.24}], "their_moment_within_spheres_in_the_crystal_μB": [{"Cr": 2.47}, {"Cr": 2.47}]}, "ground_state": {"method": "r²SCAN", "program": "dft", "energy_above_hull_meV_per_atom": 0, "magnetic_order": "antiferromagnetic"}, "notes_on_the_results": {"notes": ["The final run, on a finer mesh than the relaxation's, leaves forces of up to 0.11 eV/Å, so the moves are rough."]}, "run_times": {"this_property": ["The learned potential PET-OMat, first guess at the structure, which DFT may not use (40 atoms): 8 s on 4 vCPUs (Intel Xeon).", "The learned potential PET-OMat, screening and relaxations of candidate slabs, 3 runs (at most 96 atoms): from 39 s to 76 s (both of those: 1 face) on 16 vCPUs, summing to 3.0 min.", "r²SCAN relaxation in a fixed cell, 5 runs (80 atoms, spin-polarised, cell with vacuum): from 3.6 min (21 k-points, 6 steps) to 7.9 min (28 k-points, 6 steps) on 16 vCPUs (AMD EPYC), summing to 29 min.", "r²SCAN single point, 8 runs (spin-polarised): from 94 s (40 atoms, 500 k-points) to 7.3 min (80 atoms, 60 k-points, cell with vacuum) on 16 vCPUs (AMD EPYC), summing to 34 min.", "Together these used 18 vCPU-hours.", "These runs were for 5 cuts of its faces together."]}}